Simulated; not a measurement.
{"formula": "C10H8N6Se2Zn", "space_group": "Cmce", "property": "point defect", "of": {"defect": "C vacancy", "site": ["C", "16g", 0.1728, 0.15, 0.1445]}, "method": {"name": "r²SCAN+rVV10 supercell at one k-point, searched from several starting structures in PBEsol, corrected for its size, and set against HSE06's band edges", "program": "VASP 6.6.1, with our DFT code for the band edges and the permittivity, and pydefect 0.10.1 for the correction"}, "notes": ["Only the nearest neighbours are listed, so longer bonds may be left out.", "The remaining notes are on the crystal's structure and ground state.", "The gap in r²SCAN+rVV10 is typically 20 to 30% too narrow, by our tests."], "caution": "Some of these results are doubtful; see the notes after them.", "values": {"stable_charges": null, "transition_levels": null, "formation_energy_with_fermi_level_at_valence_band_top_eV": null, "formation_energy_with_fermi_level_in_mid_gap_eV": null}, "structure": {"cell": {"a": 9.405, "b": 15.651, "c": 8.78}, "sites": [["Zn", "4a", 0, 0, 0], ["C", "8e", 0.25, 0.0254, 0.25], ["C", "8e", 0.25, 0.1962, 0.25], ["C", "8f", 0, 0.1194, 0.7293], ["C", "16g", 0.1728, 0.15, 0.1445], ["N", "8f", 0, 0.1021, 0.86], ["N", "16g", 0.1672, 0.0645, 0.1482], ["H", "8e", 0.25, 0.2654, 0.25], ["H", "8e", 0.25, 0.4563, 0.25], ["H", "16g", 0.1129, 0.1814, 0.0553], ["Se", "8f", 0, 0.1435, 0.5339]], "relaxed_in": "r²SCAN+rVV10", "starting_structure": "a measured one from the Crystallography Open Database"}, "ground_state": {"method": "r²SCAN+rVV10", "program": "our DFT code", "energy_above_hull_meV_per_atom": 270, "magnetic_order": "none"}, "notes_on_the_results": {"notes": ["Charges from +2 to −2 were calculated, in a supercell of 108 atoms whose images lie 9.4 Å apart. There, at one mean-value k-point, away from Γ, VASP relaxed 13 defect structures with PBEsol, and then, with r²SCAN+rVV10, the best at each charge that the defect held. A relaxation stops, often at its first step in the second functional, once it is predicted to gain under 4 meV more in the first or 8 meV in the second, and that gain is counted. One that runs out of steps may have up to 50 meV left. The size correction (after Kumagai and Oba) uses a static permittivity of 3.9 to 5.6 by axis. Of two sites it is on the one that is lowest at a charge of 0, by 2.93 eV in PBEsol. Its other charges were started only there, and on another site its levels may differ. Of the four sites that C has, only three were calculated.", "The band edges are HSE06's, by our DFT code, 3.0 eV apart. Aligned by the mean electrostatic potential, HSE06's valence-band top lies 0.35 eV below r²SCAN+rVV10's, and its conduction-band bottom 0.45 eV above r²SCAN+rVV10's, whose gap is 2.23 eV with the supercell's settings. Unless it is said below, a deep level stays put while those edges move, so its depth changes by that edge's shift.", "The defect's levels aren't settled, since at a charge of −2 a run didn't finish or didn't settle.", "The study goes on without counting those runs of the defect, so none of the numbers below is settled. That leaves no calculated state at a charge of −2, though one there may be stable. It may lie far lower, so any formation energy below may be far too high, and any charge beyond those that were calculated is a guess. As the Fermi level rises through the gap, the defect's charge goes from +1 to 0. (+1/0) lies 0.15 eV above the valence-band top and 2.89 eV below the conduction-band bottom.", "At a charge of 0, one H atom nearby moves 1.1 Å, into the empty site, and then has 1 N at 1.02 Å, while one other H atom moves 0.6 Å towards the site, and 3 atoms have between them formed 1 H–N bond of 1.02 Å and 1 C–N bond of 1.37 Å. At a charge of +1, with one unpaired electron and 66% of the atoms' spin on three Se and three C, one H atom nearby moves 1.1 Å, and then has 1 N at 1.03 Å, while 3 other H atoms move 0.7 to 1.0 Å, and 3 atoms have between them formed 1 H–N bond of 1.03 Å and 1 C–N bond of 1.36 Å.", "Formation energy, not settled: −0.55 eV with the Fermi level in mid-gap (−0.70 eV at the valence-band top and −0.55 eV at the conduction-band bottom), with a chemical potential, counted from the element at 0 K, of 0.00 eV for C, in equilibrium with elemental C and solid C₃H₆N₆. By these energies the crystal can't form from H₂ and N₂ at 1000 K and 1 bar (−0.71 eV for H and −1.03 eV for N), so, of the growths that its competing phases allow, the one that needs the least of those gases is taken, whether or not it is the best. Where the energy is below zero, the defect would form until it had moved the Fermi level. These energies put the crystal 270 meV per atom above its competing phases of other formulas, so it is taken as level with them, which narrows the chemical potentials' range or fixes them.", "At a charge of −2 at least one starting structure didn't settle, or rearranged the whole cell, and is left out. It didn't settle on every site, so a lower one may have been missed. (+1/0) lies inside r²SCAN+rVV10's own valence band, and is in the gap only if it really stays put while that edge moves to HSE06's.", "The remaining notes are on the crystal's structure and ground state.", "Its volume ends 6% smaller and its cell's b ends 6% shorter than in the measured structure from which it began. The calculation leaves out thermal and zero-point expansion."], "on_the_method": {"known_error": "This sort of defect wasn't checked systematically, but donors' levels deeper than 0.1 eV were 0.4 eV from measured ones on average, and anion vacancies' 0.6 eV; formation energies were 0.5 eV off for Schottky and Frenkel pairs, nearly all in halides, and a like calculation of neutral oxygen vacancies was 0.8 eV off."}}, "run_times": {"this_property": ["Our DFT code, r²SCAN single point (54 atoms, 16 k-points): 18 s on 4 vCPUs (AMD EPYC).", "Our DFT code, r²SCAN single point (54 atoms, 72 k-points): 13 s on 16 vCPUs (AMD EPYC).", "Our DFT code, r²SCAN single point with band energies, 3 runs (54 atoms): from 12 s (36 k-points, bands at 4 k-points) to 19 s (16 k-points, bands at 59 k-points) on 16 vCPUs (AMD EPYC), summing to 48 s.", "Our DFT code, HSE06 single point with band energies (54 atoms, 3×3×3 k-mesh, bands at 4 k-points): 4.2 min on 32 vCPUs (AMD EPYC).", "Our DFT code, r²SCAN DFPT Γ-point phonons, permittivity and Born charges with their ground state (54 atoms, 3×3×3 k-mesh, further k-points of its own for the field's response): 2.5 min on 16 vCPUs (AMD EPYC).", "pydefect, finite-size charge corrections, 11 runs: 2 to 3 s each on 4 vCPUs, summing to 32 s.", "Its runs, timed or not, include those on the perfect crystal, and any on an element, but not those behind its hull of competing phases."]}}